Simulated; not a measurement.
{"formula": "La2O3", "space_group": "P-3m1", "property": "relaxed structure and ground state", "method": {"name": "BEEF-vdW", "program": "VASP 6.6.1", "in_general": "The crystal is relaxed with density functional theory in VASP, a plane-wave PAW code, using BEEF-vdW, a nonlocal van der Waals functional that was trained on molecules, solids and surfaces, with spin. DFT starts from a learned potential's guess (PET-MAD or PET-OMat) where that lies near the starting structure, and from the starting structure too where the guess goes far. A few collinear magnetic orders are tried wherever a moment survives, and the relaxation keeps the starting symmetry unless such an order lowers it. All this is at 0 K, for perfectly ordered crystals, without zero-point energy, spin–orbit coupling or a Hubbard U. VASP gives the energies, forces and stresses, and our own optimiser moves the atoms and the cell, with the stress corrected for the finite cutoff."}, "values": {"volume_Å3_per_atom": 16.86, "density_g_per_cm3": 6.42, "formation_energy_eV_per_atom": -3.461, "band_gap_eV": 3.8, "least_direct_gap_eV": 3.99, "magnetic_order": "none"}, "structure": {"cell": {"a": 3.951, "c": 6.237}, "sites": [["La", "2d", "1/3", "2/3", 0.2473], ["O", "1a", 0, 0, 0], ["O", "2d", "1/3", "2/3", 0.6459]], "relaxed_in": "BEEF-vdW", "starting_structure": "a calculated one from the Materials Project", "before_relaxation": {"space_group": "P-3m1", "cell": {"a": 3.931, "c": 6.112}, "sites": [["La", "2d", "1/3", "2/3", 0.2462], ["O", "1a", 0, 0, 0], ["O", "2d", "1/3", "2/3", 0.6459]]}}, "notes_on_the_results": {"notes": ["Relaxed La₂O₃: space group P-3m1, 5 atoms in the primitive cell, 16.86 Å³ per atom, 6.42 g/cm³", "Neighbours: La has 7 O (3 at 2.38, 1 at 2.49 and 3 at 2.75 Å). O1 has 6 La at 2.75 Å. O2 has 4 La (3 at 2.38 and 1 at 2.49 Å). The shortest La–La distance is 3.84 Å.", "Formation energy: −3.461 eV per atom, from double hcp La (space group P6_3/mmc) and O₂ molecules.", "Magnetism: no moments survive from a start with parallel spins.", "Band gap (BEEF-vdW): 3.80 eV, indirect, from L to M. The least direct gap is 3.99 eV, at K."]}, "run_times": {"this_calculation": ["VASP, BEEF-vdW single point, 2 runs (5 atoms): 34 s (75 k-points, spin-polarised, light settings) and 46 s (288 k-points) on 16 vCPUs (AMD EPYC).", "The learned potential PET-OMat, finite-difference Hessian to precondition DFT's relaxation (5 atoms): 15 s on 4 vCPUs (AMD EPYC).", "VASP, BEEF-vdW relaxation (5 atoms, 75 k-points, 3 steps): 63 s on 16 vCPUs (AMD EPYC).", "VASP, BEEF-vdW single point with band energies (5 atoms, 144 k-points, bands at 182 k-points): 70 s on 16 vCPUs (Intel Xeon).", "Together these used 58 vCPU-minutes."]}}